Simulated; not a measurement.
{"material": "ScCu₂Ga on AlGaN₂(0001)", "family": "contacts to nitride semiconductors", "design": {"semiconductor": "AlGaN2", "face": "(0001)", "contact": "ScCu2Ga"}, "name": "ScCu₂Ga on AlGaN₂(0001)", "semiconductor": "AlGaN2", "semiconductor_face": "(0001)", "contact": "ScCu2Ga", "contact_structure": "relaxed from COD 1524876", "contact_space_group": "Fm-3m", "spin": "none, so any magnetic order is left out", "terminating_element": null, "segregated_element": null, "method": "Periodic cells of alternating semiconductor and contact, each with two interfaces and its own orientation of the contact, which takes the strain. The learned potential PET-MAD chose each cell's endings and arrangement. Our DFT code then relaxed all but the semiconductor's middle in r²SCAN (PAW, 480 eV). A barrier joins r²SCAN's Fermi level to the bulk's HSE06 band edges through the electrostatic potential in that middle, with spin–orbit coupling in the valence edge. It is the named face's, and the interface energy is the mean of that face's and the opposite one's. The interface energy is against the bulk semiconductor and the strained contact, whose strain energy is the learned potential's, at the chemical potentials given, which are in the middle of any range that is left free, and against the pure element for any added atoms. That with no reservoir has each cell at the potentials that favour it least, of those that the two crystals allow with the difference between the two mixed elements held as given. A relaxation has settled once its forces are under 0.12 eV/Å and the next step promises under 0.03 eV, or once they are under 0.35 eV/Å and two steps have gained under 0.03 eV.", "check_against_measurements": {"summary": "This method failed its comparison with measurements on such contacts. Against published electron barriers of 13 contacts on GaN and AlN, it was 1.16 eV off (root mean square), though studies of n-type and p-type layers differ by more than that among themselves. Within one study, the difference between two contacts was 1.00 eV off, which is worse than the 0.42 eV of predicting none. AlGaN₂, BN, most compounds and interface energies are unchecked. That comparison came before the search was made to favour stoichiometric faces, and a rerun of most of its cases was still worse than predicting none. The calculated gaps of GaN and AlN are 3.15 and 5.61 eV, against a measured 3.43 (Liu et al., MRS Proceedings) and 6.02 (Physical Review B 82, 075208, 2010). So these values are this method's, and aren't known to be a real contact's.", "properties": {}}, "notes": ["across this face the ordered alloy is a stack of pure planes, and each face is tried with only three of its four endings, so which parent compound's layer the contact meets, and a surplus of up to a plane, needn't be a preference", "on this polar face the barrier is rough, as the potential's slope in the semiconductor's middle is followed in a straight line to the face", "every interface is clean and at 0 K; the search lets the outer 3 to 4 Å of each crystal mix, which for a reactive metal can take up most or all of the contact, as that may be only 11 Å thick", "the search is short and can miss the lowest arrangement, and the barriers have no image lowering or band bending", "the k-mesh is shifted to leave out the zone's centre, so states at a band's very edge aren't sampled; a negative barrier means that the Fermi level lies in the band, and its size is rough", "VASP supplied the band edges' small steps from the k-mesh to the true extrema, and the spin–orbit shift", "the two mixed elements' chemical potentials differ as the energies of formation of AlN and GaN do, or as nearly as the contact allows", "in choosing the cells, any more or less N than a stoichiometric face has was priced at whichever end of the semiconductor's range of chemical potentials favours it least", "AlGaN₂ is an ordered crystal, which stands for the alloy with equal parts", "the search could add or remove outer atoms, so the element that meets the contact needn't be the one that usually ends this face"], "caution": "Some of these results are doubtful; see the notes after them.", "electron_barrier_eV": 1.52, "hole_barrier_eV": 2.66, "hse06_band_gap_eV": 4.18, "interface_energy_J_per_m2": -0.18, "interface_energy_with_no_reservoir_J_per_m2": 0.97, "values_are": "means over the cells", "cells_without_a_result": 0, "barrier_standard_error_eV": 0.76, "barrier_standard_error_is": "from these cells' scatter", "chemical_potentials_against_the_elements_eV": {"Al": -2.6, "Ga": -0.65, "N": -0.65, "Sc": -0.5, "Cu": -0.25}, "cells": [{"contact_face": "(111)", "contact_strains_percent": [-4.0, -4.0], "area_angstrom2": 60.0, "formula": "Al28Cu24Ga44N63Sc16", "electron_barrier_eV": 2.28, "hole_barrier_eV": 1.9, "interface_energy_J_per_m2": -0.18, "rough_electron_barrier_at_the_opposite_face_eV": 1.86, "k_mesh": [4, 4, 1], "largest_force_eV_per_angstrom": 0.019, "relaxation_settled": true, "thickest_mixed_layer_angstrom": 1.8, "contact_atoms": 52, "contact_atoms_over_3.6_angstrom_from_the_semiconductors": 31, "structure_from_the_learned_potential": {"lattice_angstrom": [[-1.573, 8.172, 0.0], [-6.291, -5.448, 0.0], [-3.339, -0.684, 36.202]], "species": ["Ga", "Ga", "Cu", "Ga", "Ga", "Cu", "Cu", "Cu", "Cu", "Cu", "Cu", "Cu", "Ga", "Sc", "Sc", "Sc", "Sc", "N", "N", "N", "N", "N", "N", "N", "Ga", "Ga", "Ga", "Ga", "Ga", "Ga", "N", "N", "N", "N", "N", "N", "N", "Al", "Al", "Al", "Al", "Al", "Al", "Al", "N", "N", "N", "N", "N", "N", "N", "Ga", "Ga", "Ga", "Ga", "Ga", "Ga", "Ga", "N", "N", "N", "N", "N", "N", "N", "Al", "Al", "Al", "Al", "Al", "Al", "Al", "N", "N", "N", "N", "N", "N", "N", "Ga", "Ga", "Ga", "Ga", "Ga", "Ga", "Ga", "N", "N", "N", "N", "N", "N", "N", "Al", "Al", "Al", "Al", "Al", "Al", "Al", "N", "N", "N", "N", "N", "N", "N", "Ga", "Ga", "Ga", "Ga", "Ga", "Ga", "Ga", "Al", "N", "N", "N", "N", "N", "N", "N", "Al", "Al", "Al", "Al", "Al", "Al", "Ga", "N", "Ga", "N", "N", "N", "N", "N", "Ga", "Ga", "N", "Sc", "Sc", "Sc", "Sc", "Cu", "Cu", "Cu", "Cu", "Cu", "Cu", "Cu", "Ga", "Ga", "Ga", "Ga", "Cu", "Sc", "Sc", "Sc", "Sc", "Cu", "Cu", "Cu", "Cu", "Ga", "Ga", "Ga", "Ga", "Cu", "Cu", "Cu", "Cu", "Sc", "Sc", "Sc", "Sc"], "cartesian_positions_angstrom": [[-3.055, -1.835, -15.628], [-7.027, -0.438, -14.773], [-2.31, 0.379, -14.744], [-3.866, 2.27, -14.758], [-6.21, -4.533, -14.72], [-5.362, -2.227, -14.728], [-3.129, 4.589, -14.684], [-6.225, 1.819, -14.361], [-1.509, 2.727, -14.072], [-5.445, 4.138, -13.89], [-2.33, 6.789, -13.87], [-4.608, 0.007, -13.81], [-3.096, -1.815, -13.115], [-6.009, -1.866, -11.979], [-1.755, 0.702, -11.967], [-3.223, 3.874, -11.959], [-6.293, 1.815, -11.31], [-0.181, 0.058, -10.761], [-6.253, -0.188, -10.764], [-4.581, 2.844, -10.754], [-1.576, 2.72, -10.842], [-4.796, -2.683, -10.486], [-3.144, 5.356, -10.487], [-3.072, 0.042, -10.483], [-4.821, 4.552, -9.816], [-4.657, -0.83, -9.814], [-1.534, -1.007, -9.816], [-6.282, -3.722, -9.81], [-1.498, 4.591, -9.808], [-3.232, 1.846, -9.804], [-6.315, -3.648, -7.907], [-1.547, 4.526, -7.906], [-3.146, 1.843, -7.904], [-4.739, 4.539, -7.894], [-1.562, -0.927, -7.894], [-4.708, -0.891, -7.893], [-6.291, 1.815, -7.851], [-4.781, 2.707, -7.315], [-7.818, 2.678, -7.316], [-6.274, 0.062, -7.314], [-4.731, -2.714, -7.312], [-3.149, 5.43, -7.312], [-3.129, 0.004, -7.311], [-1.572, 2.723, -7.294], [-4.723, -2.724, -5.436], [-6.292, -0.01, -5.421], [-3.144, 0.004, -5.436], [-4.71, 2.73, -5.421], [-0.01, 0.006, -5.422], [-1.574, 2.724, -5.427], [-3.144, 5.444, -5.437], [-6.293, -3.636, -4.751], [-1.569, 4.542, -4.751], [-4.721, -0.906, -4.755], [-6.292, 1.817, -4.77], [-1.571, -0.907, -4.756], [-3.15, 1.82, -4.751], [-4.719, 4.538, -4.755], [-6.291, -3.632, -2.798], [-1.573, 4.54, -2.798], [-4.718, -0.908, -2.798], [-6.291, 1.816, -2.798], [-1.573, -0.908, -2.798], [-3.145, 1.816, -2.798], [-4.718, 4.54, -2.798], [-4.718, -2.724, -2.226], [-6.291, 0.0, -2.226], [-3.145, 0.0, -2.226], [-4.718, 2.724, -2.226], [0.0, 0.0, -2.226], [-1.573, 2.724, -2.226], [-3.145, 5.448, -2.226], [-4.718, -2.724, -0.334], [-6.291, 0.0, -0.334], [-3.145, 0.0, -0.334], [-4.718, 2.724, -0.334], [0.0, 0.0, -0.334], [-1.573, 2.724, -0.334], [-3.145, 5.448, -0.334], [-6.291, -3.632, 0.334], [-1.573, 4.54, 0.334], [-4.718, -0.908, 0.334], [-6.291, 1.816, 0.334], [-1.573, -0.908, 0.334], [-3.145, 1.816, 0.334], [-4.718, 4.54, 0.334], [-6.291, -3.632, 2.3], [-1.573, 4.54, 2.3], [-4.718, -0.908, 2.3], [-6.291, 1.816, 2.3], [-1.573, -0.908, 2.3], [-3.145, 1.816, 2.3], [-4.718, 4.54, 2.3], [-4.718, -2.724, 2.872], [-6.291, 0.0, 2.872], [-3.145, 0.0, 2.872], [-4.718, 2.724, 2.872], [0.0, 0.0, 2.872], [-1.573, 2.724, 2.872], [-3.145, 5.448, 2.872], [-4.714, -2.724, 4.775], [-6.283, 0.001, 4.769], [-3.146, 0.0, 4.764], [-4.725, 2.723, 4.772], [0.0, 0.001, 4.772], [-1.582, 2.72, 4.769], [-3.149, 5.456, 4.77], [-6.293, -3.627, 5.419], [-1.572, 4.544, 5.407], [-4.709, -0.906, 5.434], [-6.295, 1.814, 5.436], [-1.576, -0.897, 5.433], [-3.158, 1.808, 5.43], [-4.712, 4.536, 5.431], [-4.702, -2.731, 7.94], [-1.571, 4.541, 7.357], [-1.572, -0.882, 7.404], [-4.7, -0.914, 7.404], [-6.303, 1.805, 7.416], [-3.174, 1.797, 7.399], [-6.297, -3.612, 7.388], [-4.695, 4.528, 7.411], [-1.572, 8.2, 7.963], [-1.613, 2.733, 7.915], [-6.29, -0.034, 7.963], [-3.111, 5.474, 7.946], [-4.732, 2.705, 7.979], [-3.145, -0.002, 8.033], [-4.589, 4.574, 10.416], [-7.819, 2.834, 9.868], [-6.381, -3.485, 10.417], [-6.292, -0.087, 9.843], [-1.694, 2.722, 9.785], [-3.077, 5.53, 9.823], [-3.14, 0.01, 9.964], [-4.76, 2.689, 9.932], [-6.35, 1.689, 10.493], [-3.178, 1.82, 10.66], [-4.666, -2.777, 9.836], [-1.484, -0.837, 10.836], [-1.609, 4.49, 10.812], [-4.726, -0.983, 10.82], [-6.301, 3.713, 12.291], [-7.173, 1.385, 12.87], [-6.41, -2.511, 12.844], [-3.255, 0.295, 12.967], [-3.922, 4.519, 12.822], [-2.566, 2.536, 13.201], [-3.221, 6.669, 13.707], [-5.587, -0.266, 13.68], [-0.853, 0.757, 13.922], [-4.84, 2.052, 14.112], [-4.04, -2.104, 13.887], [-1.685, 4.719, 13.858], [-6.42, 3.881, 14.996], [-3.857, 4.364, 15.587], [-7.286, 1.409, 15.589], [-3.212, 0.161, 15.585], [-6.535, -2.352, 15.559], [-0.834, 0.708, 16.778], [-4.089, -2.118, 16.776], [-1.68, 4.742, 17.055], [-4.84, 2.043, 16.768], [-3.278, 6.594, 17.566], [-6.389, 3.832, 17.619], [-2.472, 2.456, 17.59], [-5.593, -0.243, 17.585], [-4.042, 4.273, 18.275], [-7.165, 1.574, 18.272], [-3.28, 0.235, 18.27], [-6.393, -2.524, 18.207], [-4.827, 2.025, 19.545], [-1.814, 4.908, 19.685], [-3.868, -2.016, 19.581], [-0.97, 0.499, 19.581]]}, "structure_relaxed_in_r2scan": {"lattice_angstrom": [[-1.573, 8.172, 0.0], [-6.291, -5.448, 0.0], [-3.3, -0.699, 36.27]], "species": ["Ga", "Ga", "Cu", "Ga", "Ga", "Cu", "Cu", "Cu", "Cu", "Cu", "Cu", "Cu", "Ga", "Sc", "Sc", "Sc", "Sc", "N", "N", "N", "N", "N", "N", "N", "Ga", "Ga", "Ga", "Ga", "Ga", "Ga", "N", "N", "N", "N", "N", "N", "N", "Al", "Al", "Al", "Al", "Al", "Al", "Al", "N", "N", "N", "N", "N", "N", "N", "Ga", "Ga", "Ga", "Ga", "Ga", "Ga", "Ga", "N", "N", "N", "N", "N", "N", "N", "Al", "Al", "Al", "Al", "Al", "Al", "Al", "N", "N", "N", "N", "N", "N", "N", "Ga", "Ga", "Ga", "Ga", "Ga", "Ga", "Ga", "N", "N", "N", "N", "N", "N", "N", "Al", "Al", "Al", "Al", "Al", "Al", "Al", "N", "N", "N", "N", "N", "N", "N", "Ga", "Ga", "Ga", "Ga", "Ga", "Ga", "Ga", "Al", "N", "N", "N", "N", "N", "N", "N", "Al", "Al", "Al", "Al", "Al", "Al", "Ga", "N", "Ga", "N", "N", "N", "N", "N", "Ga", "Ga", "N", "Sc", "Sc", "Sc", "Sc", "Cu", "Cu", "Cu", "Cu", "Cu", "Cu", "Cu", "Ga", "Ga", "Ga", "Ga", "Cu", "Sc", "Sc", "Sc", "Sc", "Cu", "Cu", "Cu", "Cu", "Ga", "Ga", "Ga", "Ga", "Cu", "Cu", "Cu", "Cu", "Sc", "Sc", "Sc", "Sc"], "cartesian_positions_angstrom": [[-3.099, -1.802, -15.694], [-7.065, -0.443, -14.734], [-2.355, 0.38, -14.755], [-3.904, 2.275, -14.669], [-6.248, -4.531, -14.745], [-5.388, -2.23, -14.752], [-3.174, 4.616, -14.715], [-6.264, 1.82, -14.347], [-1.543, 2.728, -14.022], [-5.488, 4.132, -13.88], [-2.366, 6.817, -13.914], [-4.652, -0.009, -13.858], [-3.122, -1.823, -13.151], [-6.006, -1.865, -11.987], [-1.755, 0.691, -11.986], [-3.245, 3.889, -11.977], [-6.286, 1.821, -11.355], [-0.174, 0.054, -10.756], [-6.249, -0.179, -10.759], [-4.583, 2.846, -10.741], [-1.572, 2.722, -10.789], [-4.789, -2.686, -10.486], [-3.143, 5.367, -10.486], [-3.075, 0.042, -10.486], [-4.817, 4.55, -9.815], [-4.66, -0.826, -9.819], [-1.529, -0.999, -9.819], [-6.284, -3.719, -9.819], [-1.5, 4.59, -9.82], [-3.222, 1.85, -9.814], [-6.314, -3.646, -7.903], [-1.547, 4.526, -7.904], [-3.144, 1.843, -7.899], [-4.736, 4.539, -7.888], [-1.561, -0.923, -7.89], [-4.709, -0.891, -7.891], [-6.29, 1.816, -7.836], [-4.777, 2.705, -7.318], [-7.816, 2.682, -7.319], [-6.276, 0.061, -7.319], [-4.731, -2.715, -7.317], [-3.145, 5.432, -7.317], [-3.13, 0.007, -7.316], [-1.571, 2.724, -7.299], [-4.721, -2.724, -5.431], [-6.29, -0.012, -5.416], [-3.143, 0.003, -5.431], [-4.707, 2.73, -5.415], [-0.009, 0.006, -5.415], [-1.572, 2.724, -5.422], [-3.142, 5.445, -5.432], [-6.291, -3.636, -4.753], [-1.568, 4.541, -4.753], [-4.719, -0.907, -4.758], [-6.29, 1.816, -4.774], [-1.57, -0.907, -4.758], [-3.147, 1.819, -4.754], [-4.717, 4.538, -4.758], [-6.291, -3.632, -2.798], [-1.573, 4.54, -2.798], [-4.718, -0.908, -2.798], [-6.291, 1.816, -2.798], [-1.573, -0.908, -2.798], [-3.145, 1.816, -2.798], [-4.718, 4.54, -2.798], [-4.718, -2.724, -2.226], [-6.291, 0.0, -2.226], [-3.145, 0.0, -2.226], [-4.718, 2.724, -2.226], [0.0, 0.0, -2.226], [-1.573, 2.724, -2.226], [-3.145, 5.448, -2.226], [-4.718, -2.724, -0.334], [-6.291, 0.0, -0.334], [-3.145, 0.0, -0.334], [-4.718, 2.724, -0.334], [0.0, 0.0, -0.334], [-1.573, 2.724, -0.334], [-3.145, 5.448, -0.334], [-6.291, -3.632, 0.334], [-1.573, 4.54, 0.334], [-4.718, -0.908, 0.334], [-6.291, 1.816, 0.334], [-1.573, -0.908, 0.334], [-3.145, 1.816, 0.334], [-4.718, 4.54, 0.334], [-6.291, -3.632, 2.3], [-1.573, 4.54, 2.3], [-4.718, -0.908, 2.3], [-6.291, 1.816, 2.3], [-1.573, -0.908, 2.3], [-3.145, 1.816, 2.3], [-4.718, 4.54, 2.3], [-4.718, -2.724, 2.872], [-6.291, 0.0, 2.872], [-3.145, 0.0, 2.872], [-4.718, 2.724, 2.872], [0.0, 0.0, 2.872], [-1.573, 2.724, 2.872], [-3.145, 5.448, 2.872], [-4.713, -2.726, 4.767], [-6.285, 0.001, 4.764], [-3.145, -0.0, 4.759], [-4.724, 2.72, 4.764], [0.002, 0.001, 4.766], [-1.583, 2.72, 4.762], [-3.148, 5.455, 4.764], [-6.294, -3.627, 5.42], [-1.572, 4.542, 5.412], [-4.71, -0.908, 5.432], [-6.294, 1.815, 5.44], [-1.574, -0.898, 5.434], [-3.159, 1.808, 5.433], [-4.711, 4.532, 5.432], [-4.701, -2.734, 7.938], [-1.573, 4.539, 7.358], [-1.569, -0.883, 7.396], [-4.703, -0.914, 7.39], [-6.303, 1.809, 7.411], [-3.176, 1.8, 7.393], [-6.299, -3.61, 7.377], [-4.696, 4.522, 7.399], [-1.571, 8.206, 7.972], [-1.613, 2.726, 7.927], [-6.29, -0.029, 7.963], [-3.12, 5.47, 7.948], [-4.732, 2.704, 8.002], [-3.146, -0.002, 8.022], [-4.589, 4.574, 10.474], [-7.818, 2.848, 9.864], [-6.375, -3.462, 10.481], [-6.293, -0.082, 9.836], [-1.694, 2.711, 9.791], [-3.089, 5.531, 9.816], [-3.146, 0.001, 9.927], [-4.757, 2.679, 9.939], [-6.354, 1.689, 10.534], [-3.18, 1.795, 10.694], [-4.657, -2.778, 9.808], [-1.488, -0.826, 10.808], [-1.619, 4.489, 10.788], [-4.729, -0.994, 10.793], [-6.317, 3.715, 12.343], [-7.163, 1.381, 12.885], [-6.394, -2.509, 12.856], [-3.248, 0.298, 13.018], [-3.939, 4.514, 12.87], [-2.55, 2.529, 13.234], [-3.203, 6.684, 13.684], [-5.565, -0.261, 13.65], [-0.846, 0.768, 13.982], [-4.829, 2.044, 14.158], [-4.019, -2.091, 13.95], [-1.68, 4.712, 13.858], [-6.382, 3.906, 15.048], [-3.815, 4.357, 15.602], [-7.286, 1.414, 15.594], [-3.222, 0.15, 15.652], [-6.552, -2.341, 15.564], [-0.835, 0.702, 16.833], [-4.098, -2.161, 16.783], [-1.671, 4.747, 17.095], [-4.835, 2.048, 16.843], [-3.291, 6.595, 17.617], [-6.39, 3.838, 17.644], [-2.439, 2.462, 17.679], [-5.569, -0.243, 17.6], [-4.031, 4.273, 18.266], [-7.169, 1.58, 18.242], [-3.26, 0.267, 18.343], [-6.371, -2.5, 18.224], [-4.864, 2.017, 19.631], [-1.842, 4.954, 19.735], [-3.835, -2.02, 19.625], [-0.94, 0.471, 19.642]]}}, {"contact_face": "(111)", "contact_strains_percent": [-4.0, -4.0], "area_angstrom2": 60.0, "formula": "Al28Cu24Ga39N61Sc18", "electron_barrier_eV": 0.76, "hole_barrier_eV": 3.42, "interface_energy_J_per_m2": -0.19, "rough_electron_barrier_at_the_opposite_face_eV": 1.21, "k_mesh": [4, 4, 1], "largest_force_eV_per_angstrom": 0.12, "relaxation_settled": true, "thickest_mixed_layer_angstrom": 0.8, "contact_atoms": 54, "contact_atoms_over_3.6_angstrom_from_the_semiconductors": 35, "structure_from_the_learned_potential": {"lattice_angstrom": [[-1.573, 8.172, 0.0], [-6.291, -5.448, 0.0], [3.386, 0.465, 35.029]], "species": ["Cu", "Cu", "Cu", "Cu", "Ga", "Ga", "Ga", "Ga", "Cu", "Cu", "Cu", "Cu", "Sc", "Sc", "Sc", "Sc", "N", "N", "N", "N", "N", "N", "N", "Sc", "Ga", "Ga", "Ga", "Ga", "Ga", "Ga", "N", "N", "N", "N", "N", "N", "N", "Al", "Al", "Al", "Al", "Al", "Al", "Al", "N", "N", "N", "N", "N", "N", "N", "Ga", "Ga", "Ga", "Ga", "Ga", "Ga", "Ga", "N", "N", "N", "N", "N", "N", "N", "Al", "Al", "Al", "Al", "Al", "Al", "Al", "N", "N", "N", "N", "N", "N", "N", "Ga", "Ga", "Ga", "Ga", "Ga", "Ga", "Ga", "N", "N", "N", "N", "N", "N", "N", "Al", "Al", "Al", "Al", "Al", "Al", "Al", "N", "N", "N", "N", "N", "N", "N", "Ga", "Ga", "Ga", "Ga", "Ga", "Ga", "Ga", "Al", "Al", "Al", "N", "N", "Al", "N", "N", "N", "N", "N", "Al", "Al", "Al", "Sc", "N", "N", "N", "N", "Sc", "Sc", "Sc", "Sc", "N", "Cu", "Cu", "Cu", "Cu", "Ga", "Cu", "Ga", "Ga", "Cu", "Ga", "Cu", "Cu", "Sc", "Sc", "Sc", "Sc", "Cu", "Cu", "Cu", "Cu", "Ga", "Ga", "Ga", "Ga", "Cu", "Cu", "Cu", "Cu", "Sc", "Sc", "Sc", "Sc"], "cartesian_positions_angstrom": [[-3.162, 5.441, -15.694], [-6.32, 2.73, -14.7], [-5.518, -1.359, -14.666], [-2.375, 1.371, -14.67], [-4.737, 0.92, -14.541], [-0.828, -0.531, -14.645], [-1.645, 3.69, -14.605], [-3.87, -3.156, -14.627], [-6.3, -3.616, -13.926], [-3.957, 3.137, -13.78], [-3.207, -0.873, -13.751], [-7.053, 0.49, -13.751], [-3.163, 5.44, -12.692], [-6.225, 3.526, -12.054], [-1.62, 0.817, -12.063], [-6.206, -1.676, -12.009], [-1.45, 2.732, -10.767], [-0.019, 0.049, -10.684], [-4.759, -2.712, -10.677], [-4.946, 2.836, -10.604], [-3.033, 0.036, -10.621], [-6.264, -0.091, -10.567], [-3.138, 5.427, -10.545], [-3.234, 1.963, -9.924], [-6.36, 1.718, -9.897], [-4.593, -0.861, -9.892], [-4.747, 4.616, -9.854], [-1.585, 4.531, -9.855], [-1.546, -0.946, -9.85], [-6.279, -3.62, -9.787], [-6.308, 1.8, -7.944], [-4.688, -0.907, -7.942], [-4.728, 4.551, -7.919], [-1.576, 4.518, -7.92], [-1.558, -0.909, -7.918], [-6.292, -3.629, -7.886], [-3.156, 1.835, -7.853], [-6.281, -0.013, -7.334], [-3.144, 5.445, -7.312], [-3.134, 0.016, -7.306], [-4.711, -2.708, -7.301], [-4.739, 2.726, -7.302], [-1.568, 8.161, -7.303], [-1.588, 2.721, -7.274], [-4.72, -2.719, -5.437], [-6.288, -0.001, -5.456], [-3.144, -0.004, -5.434], [-4.733, 2.729, -5.432], [-0.001, -0.001, -5.437], [-1.569, 2.727, -5.414], [-3.144, 5.446, -5.442], [-6.288, -3.632, -4.745], [-1.569, 4.545, -4.748], [-4.718, -0.904, -4.75], [-6.294, 1.812, -4.749], [-1.574, -0.909, -4.749], [-3.152, 1.817, -4.755], [-4.72, 4.543, -4.748], [-6.291, -3.632, -2.798], [-1.573, 4.54, -2.798], [-4.718, -0.908, -2.798], [-6.291, 1.816, -2.798], [-1.573, -0.908, -2.798], [-3.145, 1.816, -2.798], [-4.718, 4.54, -2.798], [-4.718, -2.724, -2.226], [-6.291, 0.0, -2.226], [-3.145, 0.0, -2.226], [-4.718, 2.724, -2.226], [0.0, 0.0, -2.226], [-1.573, 2.724, -2.226], [-3.145, 5.448, -2.226], [-4.718, -2.724, -0.334], [-6.291, 0.0, -0.334], [-3.145, 0.0, -0.334], [-4.718, 2.724, -0.334], [0.0, 0.0, -0.334], [-1.573, 2.724, -0.334], [-3.145, 5.448, -0.334], [-6.291, -3.632, 0.334], [-1.573, 4.54, 0.334], [-4.718, -0.908, 0.334], [-6.291, 1.816, 0.334], [-1.573, -0.908, 0.334], [-3.145, 1.816, 0.334], [-4.718, 4.54, 0.334], [-6.291, -3.632, 2.3], [-1.573, 4.54, 2.3], [-4.718, -0.908, 2.3], [-6.291, 1.816, 2.3], [-1.573, -0.908, 2.3], [-3.145, 1.816, 2.3], [-4.718, 4.54, 2.3], [-4.718, -2.724, 2.872], [-6.291, 0.0, 2.872], [-3.145, 0.0, 2.872], [-4.718, 2.724, 2.872], [0.0, 0.0, 2.872], [-1.573, 2.724, 2.872], [-3.145, 5.448, 2.872], [-4.713, -2.76, 4.761], [-6.32, 0.016, 4.766], [-3.129, 0.017, 4.874], [-4.73, 2.756, 4.784], [0.004, 0.007, 4.793], [-1.555, 2.713, 4.765], [-3.155, 5.429, 4.781], [-6.283, -3.625, 5.465], [-1.587, 4.512, 5.411], [-4.766, -0.948, 5.294], [-6.283, 1.833, 5.42], [-1.521, -0.953, 5.391], [-3.152, 1.906, 5.398], [-4.721, 4.559, 5.498], [-6.291, -0.055, 7.768], [-1.576, 2.623, 8.076], [-4.671, -2.595, 8.06], [-4.728, -0.904, 7.239], [-1.57, 4.445, 7.372], [-3.177, 0.018, 7.341], [-4.692, 4.576, 7.492], [-3.199, 1.845, 7.424], [-6.249, -3.611, 7.433], [-6.324, 1.811, 7.42], [-1.605, -0.936, 7.485], [-3.044, 5.381, 8.079], [-4.789, 2.757, 8.076], [-0.028, 0.037, 7.977], [-6.639, -1.395, 10.395], [-2.602, 5.396, 9.969], [-4.761, -2.148, 9.893], [-5.113, 2.878, 9.958], [-0.113, -0.019, 9.821], [-6.529, 1.373, 10.233], [-1.823, -0.932, 10.38], [-3.267, 3.499, 10.679], [-5.171, -3.983, 10.632], [-1.601, 2.541, 9.955], [-1.458, 1.647, 11.937], [-4.387, -1.447, 11.928], [-2.16, 5.494, 12.138], [-5.249, 2.717, 12.263], [-6.865, -1.773, 13.281], [-6.05, 0.4, 12.769], [-3.712, 0.898, 12.912], [-4.51, 5.026, 13.16], [-2.137, -0.87, 13.036], [-7.63, 2.273, 13.092], [-2.955, 3.22, 13.403], [-5.307, -3.601, 13.307], [-2.113, 5.547, 14.787], [-5.302, 2.621, 14.808], [-1.4, 1.283, 14.628], [-4.464, -1.245, 14.707], [-3.693, 0.921, 16.013], [-6.852, -1.825, 15.893], [-4.517, 4.994, 15.829], [-7.639, 2.308, 15.986], [-2.144, -0.939, 16.7], [-5.248, -3.606, 16.655], [-2.944, 3.224, 16.651], [-6.076, 0.454, 16.701], [-2.074, 5.463, 17.532], [-5.304, 2.675, 17.542], [-1.346, 1.384, 17.202], [-4.534, -1.307, 17.474], [-6.904, -1.979, 18.605], [-3.516, 0.935, 18.642], [-7.771, 2.426, 18.644], [-4.504, 5.019, 18.553]]}, "structure_relaxed_in_r2scan": {"lattice_angstrom": [[-1.573, 8.172, 0.0], [-6.291, -5.448, 0.0], [3.338, 0.457, 35.002]], "species": ["Cu", "Cu", "Cu", "Cu", "Ga", "Ga", "Ga", "Ga", "Cu", "Cu", "Cu", "Cu", "Sc", "Sc", "Sc", "Sc", "N", "N", "N", "N", "N", "N", "N", "Sc", "Ga", "Ga", "Ga", "Ga", "Ga", "Ga", "N", "N", "N", "N", "N", "N", "N", "Al", "Al", "Al", "Al", "Al", "Al", "Al", "N", "N", "N", "N", "N", "N", "N", "Ga", "Ga", "Ga", "Ga", "Ga", "Ga", "Ga", "N", "N", "N", "N", "N", "N", "N", "Al", "Al", "Al", "Al", "Al", "Al", "Al", "N", "N", "N", "N", "N", "N", "N", "Ga", "Ga", "Ga", "Ga", "Ga", "Ga", "Ga", "N", "N", "N", "N", "N", "N", "N", "Al", "Al", "Al", "Al", "Al", "Al", "Al", "N", "N", "N", "N", "N", "N", "N", "Ga", "Ga", "Ga", "Ga", "Ga", "Ga", "Ga", "Al", "Al", "Al", "N", "N", "Al", "N", "N", "N", "N", "N", "Al", "Al", "Al", "Sc", "N", "N", "N", "N", "Sc", "Sc", "Sc", "Sc", "N", "Cu", "Cu", "Cu", "Cu", "Ga", "Cu", "Ga", "Ga", "Cu", "Ga", "Cu", "Cu", "Sc", "Sc", "Sc", "Sc", "Cu", "Cu", "Cu", "Cu", "Ga", "Ga", "Ga", "Ga", "Cu", "Cu", "Cu", "Cu", "Sc", "Sc", "Sc", "Sc"], "cartesian_positions_angstrom": [[-3.109, 5.473, -15.65], [-6.262, 2.759, -14.969], [-5.461, -1.335, -14.706], [-2.327, 1.394, -14.695], [-4.692, 0.946, -14.581], [-0.764, -0.503, -14.657], [-1.58, 3.71, -14.622], [-3.834, -3.147, -14.646], [-6.253, -3.604, -13.882], [-3.902, 3.184, -13.854], [-3.141, -0.878, -13.8], [-7.025, 0.503, -13.795], [-3.128, 5.439, -12.683], [-6.238, 3.262, -12.262], [-1.57, 0.811, -12.088], [-6.134, -1.751, -12.02], [-1.432, 2.729, -10.722], [-0.021, 0.022, -10.627], [-4.75, -2.664, -10.576], [-4.963, 2.822, -10.606], [-3.025, 0.054, -10.558], [-6.258, -0.081, -10.518], [-3.136, 5.412, -10.535], [-3.23, 1.981, -9.945], [-6.361, 1.725, -9.878], [-4.596, -0.836, -9.864], [-4.772, 4.598, -9.899], [-1.565, 4.523, -9.866], [-1.551, -0.954, -9.846], [-6.251, -3.636, -9.809], [-6.308, 1.802, -7.903], [-4.69, -0.901, -7.893], [-4.728, 4.548, -7.908], [-1.576, 4.52, -7.896], [-1.559, -0.915, -7.889], [-6.292, -3.635, -7.87], [-3.155, 1.837, -7.84], [-6.284, -0.013, -7.336], [-3.149, 5.438, -7.324], [-3.132, 0.018, -7.316], [-4.71, -2.712, -7.318], [-4.736, 2.731, -7.315], [-1.57, 8.162, -7.307], [-1.582, 2.72, -7.29], [-4.718, -2.722, -5.423], [-6.288, -0.003, -5.434], [-3.14, -0.001, -5.418], [-4.73, 2.728, -5.419], [-0.001, -0.002, -5.418], [-1.568, 2.725, -5.404], [-3.145, 5.443, -5.426], [-6.287, -3.633, -4.758], [-1.569, 4.542, -4.761], [-4.715, -0.906, -4.764], [-6.293, 1.811, -4.761], [-1.573, -0.912, -4.761], [-3.15, 1.818, -4.767], [-4.72, 4.542, -4.76], [-6.291, -3.632, -2.798], [-1.573, 4.54, -2.798], [-4.718, -0.908, -2.798], [-6.291, 1.816, -2.798], [-1.573, -0.908, -2.798], [-3.145, 1.816, -2.798], [-4.718, 4.54, -2.798], [-4.718, -2.724, -2.226], [-6.291, 0.0, -2.226], [-3.145, 0.0, -2.226], [-4.718, 2.724, -2.226], [0.0, 0.0, -2.226], [-1.573, 2.724, -2.226], [-3.145, 5.448, -2.226], [-4.718, -2.724, -0.334], [-6.291, 0.0, -0.334], [-3.145, 0.0, -0.334], [-4.718, 2.724, -0.334], [0.0, 0.0, -0.334], [-1.573, 2.724, -0.334], [-3.145, 5.448, -0.334], [-6.291, -3.632, 0.334], [-1.573, 4.54, 0.334], [-4.718, -0.908, 0.334], [-6.291, 1.816, 0.334], [-1.573, -0.908, 0.334], [-3.145, 1.816, 0.334], [-4.718, 4.54, 0.334], [-6.291, -3.632, 2.3], [-1.573, 4.54, 2.3], [-4.718, -0.908, 2.3], [-6.291, 1.816, 2.3], [-1.573, -0.908, 2.3], [-3.145, 1.816, 2.3], [-4.718, 4.54, 2.3], [-4.718, -2.724, 2.872], [-6.291, 0.0, 2.872], [-3.145, 0.0, 2.872], [-4.718, 2.724, 2.872], [0.0, 0.0, 2.872], [-1.573, 2.724, 2.872], [-3.145, 5.448, 2.872], [-4.71, -2.752, 4.752], [-6.316, 0.012, 4.745], [-3.133, 0.015, 4.803], [-4.726, 2.749, 4.769], [-0.004, 0.002, 4.773], [-1.558, 2.715, 4.759], [-3.149, 5.432, 4.77], [-6.279, -3.63, 5.469], [-1.576, 4.518, 5.446], [-4.757, -0.933, 5.325], [-6.288, 1.824, 5.435], [-1.543, -0.944, 5.411], [-3.152, 1.881, 5.414], [-4.715, 4.554, 5.504], [-6.276, -0.032, 7.92], [-1.561, 2.637, 8.078], [-4.674, -2.61, 8.059], [-4.729, -0.902, 7.244], [-1.56, 4.462, 7.377], [-3.189, 0.014, 7.494], [-4.689, 4.576, 7.474], [-3.191, 1.843, 7.418], [-6.248, -3.62, 7.418], [-6.318, 1.82, 7.377], [-1.603, -0.933, 7.452], [-3.046, 5.38, 8.115], [-4.8, 2.76, 8.077], [-0.018, 0.022, 7.986], [-6.62, -1.4, 10.42], [-2.693, 5.368, 9.997], [-4.769, -2.183, 9.879], [-5.095, 2.875, 9.946], [-0.098, -0.053, 9.816], [-6.489, 1.385, 10.322], [-1.798, -0.932, 10.489], [-3.259, 3.46, 10.716], [-5.178, -4.003, 10.662], [-1.579, 2.534, 9.943], [-1.438, 1.666, 11.973], [-4.383, -1.462, 11.954], [-2.141, 5.478, 12.147], [-5.238, 2.727, 12.313], [-6.854, -1.776, 13.267], [-6.024, 0.405, 12.82], [-3.682, 0.917, 13.006], [-4.493, 5.026, 13.192], [-2.116, -0.877, 13.104], [-7.61, 2.278, 13.128], [-2.939, 3.22, 13.404], [-5.283, -3.607, 13.302], [-2.101, 5.527, 14.774], [-5.29, 2.658, 14.814], [-1.356, 1.316, 14.633], [-4.46, -1.262, 14.676], [-3.674, 0.94, 15.938], [-6.829, -1.792, 15.862], [-4.494, 5.02, 15.827], [-7.625, 2.305, 15.942], [-2.124, -0.939, 16.675], [-5.242, -3.607, 16.61], [-2.925, 3.232, 16.655], [-6.062, 0.467, 16.738], [-2.079, 5.447, 17.508], [-5.282, 2.677, 17.513], [-1.342, 1.38, 17.195], [-4.516, -1.333, 17.368], [-6.839, -1.941, 18.536], [-3.546, 0.894, 18.57], [-7.738, 2.413, 18.594], [-4.52, 5.05, 18.541]]}}], "notes_on_the_results": {"notes": ["in 1 of its 2 cells the two crystals have mixed, so the interface isn't abrupt: the barrier there is that of the mixed layer found, and not of the contact's own crystal and face, and the interface energy includes the heat of that reaction, as far as this thin cell and short search let it go", "the search could add or remove atoms at the chemical potentials given, as if from a reservoir, and the interface energy includes what that gained; had the two crystals been their only source, with pure elements left over or the alloy's proportions shifted, the same cells would give 0.97 J/m², or less if those elements reacted in turn"]}, "run_times": ["structure search with the learned potential PET-MAD, 2 runs (170 to 175 atoms): 703 to 1,010 s each on 16 vCPUs (AMD EPYC, Intel Xeon).", "r²SCAN relaxation in our DFT code, 2 runs (170 to 175 atoms): 406 to 858 s each on 16 vCPUs (Intel Xeon).", "r²SCAN single point in our DFT code (175 atoms): 2,451 s on 16 vCPUs (Intel Xeon).", "r²SCAN single point in our DFT code (170 atoms): 220 s on 16 vCPUs (Intel Xeon)."]}